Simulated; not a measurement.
{"formula": "CdSiAsP", "space_group": "I2_12_12_1", "property": "Seebeck coefficient against doping and temperature", "of": {"carriers": "electrons"}, "method": {"name": "Boltzmann equation at a constant relaxation time, on r²SCAN's bands with spin–orbit coupling", "program": "The DFT code and BoltzTraP2 26.3.1"}, "notes": ["BoltzTraP2 interpolated the bands from 296 k-points that symmetry leaves distinct, and misses further points near the edges by about 1 meV.", "Each mass is that of one parabolic band with as many electrons and the same conductivity or Seebeck coefficient.", "The values without an axis are for grains of all orientations side by side.", "While one sign of carrier conducts, the coefficient depends on how the relaxation time changes with energy, and not on its length. The second set of values has scattering in proportion to the density of states, which in doped crystals missed measurements by more, nearly always falling short, and sometimes had the wrong sign.", "Doping only moves the Fermi level in the static crystal's bands, which is crude at 10²¹ per cm³. Phonon drag and polarons are left out, and whether the crystal can be so doped or so heated isn't calculated.", "The remaining notes are on the crystal's structure and ground state.", "The gap in r²SCAN is typically 20 to 30% too narrow, by our tests."], "caution": "Some of these results are doubtful; see the notes after them.", "values": {"net_doping_per_cm3": [1e+18, 1e+19, 1e+20, 1e+21], "seebeck_coefficient_microvolt_per_K": {"300 K": [-380, -206, -93, -41], "600 K": [-520, -328, -165, -77], "900 K": [-602, -406, -226, -108]}, "seebeck_coefficient_with_scattering_by_density_of_states_microvolt_per_K": {"300 K": [-292, -116, -44, -4], "600 K": [-408, -219, -84, -9], "900 K": [-485, -291, -125, -20]}, "seebeck_coefficient_by_axis_microvolt_per_K": {"a": {"300 K": [-375, -198, -88, -41], "600 K": [-510, -318, -158, -80], "900 K": [-593, -398, -221, -115]}, "b": {"300 K": [-377, -202, -90, -36], "600 K": [-514, -322, -160, -69], "900 K": [-593, -398, -219, -102]}, "c": {"300 K": [-394, -224, -104, -45], "600 K": [-543, -350, -179, -80], "900 K": [-622, -425, -241, -108]}}, "conductivity_over_relaxation_time_1e18_per_ohm_m_s": {"300 K": [0.082, 0.8, 7.3, 56], "600 K": [0.075, 0.74, 7.0, 56], "900 K": [0.068, 0.68, 6.5, 53]}, "conductivity_over_relaxation_time_by_axis_1e18_per_ohm_m_s": {"a": {"300 K": [0.094, 0.9, 7.5, 51], "600 K": [0.08, 0.78, 7.1, 52], "900 K": [0.07, 0.69, 6.5, 51]}, "b": {"300 K": [0.096, 0.93, 8.1, 56], "600 K": [0.084, 0.83, 7.6, 55], "900 K": [0.075, 0.74, 7.0, 52]}, "c": {"300 K": [0.055, 0.55, 6.3, 61], "600 K": [0.06, 0.6, 6.2, 60], "900 K": [0.061, 0.61, 6.1, 56]}}, "undoped_seebeck_coefficient_microvolt_per_K": {"900 K": -283}, "undoped_seebeck_coefficient_with_scattering_by_density_of_states_microvolt_per_K": {"900 K": -532}, "undoped_seebeck_coefficient_by_axis_microvolt_per_K": {"a": {"900 K": -287}, "b": {"900 K": -332}, "c": {"900 K": -222}}, "undoped_conductivity_over_relaxation_time_1e18_per_ohm_m_s": {"900 K": 0.00066}, "undoped_conductivity_over_relaxation_time_by_axis_1e18_per_ohm_m_s": {"a": {"900 K": 0.00067}, "b": {"900 K": 0.00069}, "c": {"900 K": 0.00062}}, "undoped_carriers_of_each_sign_per_cm3": {"900 K": 6300000000000000.0}, "fermi_level_above_the_conduction_band_bottom_eV": {"300 K": [-0.04, 0.03, 0.15, 0.43], "600 K": [-0.16, -0.03, 0.12, 0.42], "900 K": [-0.3, -0.12, 0.08, 0.39]}, "conductivity_mass_in_electron_masses": {"300 K": [0.34, 0.35, 0.39, 0.5], "600 K": [0.38, 0.38, 0.4, 0.51], "900 K": [0.41, 0.41, 0.43, 0.53]}, "seebeck_mass_in_electron_masses": {"300 K": [0.41, 0.47, 0.71, 1.4], "600 K": [0.61, 0.64, 0.76, 1.3], "900 K": [0.77, 0.78, 0.86, 1.3]}, "highest_power_factor_over_relaxation_time_1e10_W_per_m_K2_s": {"300 K": 9.3, "600 K": 33, "900 K": 62}, "doping_at_that_power_factor_per_cm3": {"300 K": 1e+21, "600 K": 1e+21, "900 K": 1e+21}, "seebeck_coefficient_at_that_power_factor_microvolt_per_K": {"300 K": -41, "600 K": -77, "900 K": -108}, "with_a_coefficient_of_at_least_100_microvolt_per_K": {"highest_power_factor_over_relaxation_time_1e10_W_per_m_K2_s": {"300 K": 6.3, "600 K": 23}, "doping_at_that_power_factor_per_cm3": {"300 K": 8e+19, "600 K": 4e+20}, "seebeck_coefficient_at_that_power_factor_microvolt_per_K": {"300 K": -102, "600 K": -101}}, "gap_of_these_bands_eV": 1.47}, "structure": {"cell": {"a": 5.766, "b": 5.846, "c": 10.705}, "sites": [["Cd", "4c", 0, 0.25, 0.1173], ["Si", "4c", 0, 0.25, 0.6208], ["As", "4a", 0.2884, 0, 0.25], ["P", "4b", 0.25, 0.5485, 0]], "relaxed_in": "r²SCAN", "starting_structure": "a calculated one, made by putting other elements into a structure from the Materials Project or the Crystallography Open Database and relaxing it with the learned potential PET-OMat"}, "ground_state": {"method": "r²SCAN", "program": "dft", "energy_above_hull_meV_per_atom": 6, "magnetic_order": "none"}, "notes_on_the_results": {"notes": ["The bands have a gap of 1.47 eV, against a gap of 1.49 eV without spin–orbit coupling.", "Within 0.3 eV of their bottom, the conduction bands have minima at Γ (one valley) and at a point near k = (0.19, 0, 1) (2 valleys, 0.08 eV higher). Here k is in the reciprocal axes of the conventional cell. Valleys with a barrier of under 15 meV between them count as one.", "The undoped values hang on the gap, and the coefficient above all on the assumption that electrons and holes have the same relaxation time. At 900 K they hold only for a perfect crystal, since a real one's defects can outnumber so few carriers. At 300 and 600 K the gap is too wide for the sums to give them.", "The highest power factor is sought among the dopings of 10¹⁷ to 10²¹ per cm³ that give the coefficient the carriers' own sign, and leave the Fermi level within 0.5 eV of the gap. At 300, 600 and 900 K it is still rising at one of those limits. At 300 and 600 K its coefficient is under 100 μV/K in size, so the carriers' own conduction of heat would leave a poor thermoelectric."], "on_the_method": {"known_error": "In our only tests with gaps over 1 eV in r²SCAN, on three oxides and TiCoSb, whose gaps reach 2.2 eV, it fell short of all 14 measured coefficients, typically by a third."}}, "run_times": {"this_property": ["r²SCAN+SOC single point with band energies, 3 runs (8 atoms, 72 k-points): from 17 s (bands at 48 k-points) to 40 s (bands at 148 k-points) on 16 vCPUs (AMD EPYC), summing to 92 s.", "BoltzTraP2, band interpolation and Boltzmann transport (8 atoms, 14 bands, 296 irreducible k-points): 9 s on 4 vCPUs (Intel Xeon).", "BoltzTraP2, band interpolation and search for valleys (8 atoms, 14 bands, 296 irreducible k-points): 6 s on 4 vCPUs (Intel Xeon).", "Together these used 26 vCPU-minutes."]}}